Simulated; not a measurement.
{"formula": "La3Au2Ga3", "space_group": "Cmcm", "property": "optical response and colour of a metal", "method": {"name": "r²SCAN", "program": "dft", "known_error": "In our tests on 21 metals, its reflectance near 633 nm missed the measured one by 4 percentage points in the median, but by 19 to 28 in copper, TiN and AuAl₂, and in an earlier test by 38 in VN."}, "notes": ["The spectrum is that of independent particles, without local fields or spin–orbit coupling. The free electrons' damping isn't calculated, but taken as 0.1 eV. The transitions between bands are smeared by 0.1 eV, and their lifetimes, which would smooth peaks and dips, are left out.", "A reflectance is a flat surface's at normal incidence, and the colour is that of its mirror reflection in daylight. They and ε are means over polarisations. The film is free-standing and has that mean ε, and the sunlight is AM1.5G. The sphere is far smaller than the wavelength, and a value for a range is a mean over photon energy.", "r²SCAN puts the filled d bands of Au too high, so any transitions from them begin too low, in a true metal by some tenths of an eV. r²SCAN misplaces the f levels of La, so the transitions from or to them are unreliable.", "The lowest plasmon is taken as the first energy at which ε₁ rises through zero with an ε₂ under 2, or under 5 if that zero is sharp. The strongest peak of energy loss can lie far higher. Over 8 eV ε₁ often grazes zero, so the plasmon can be many eV wide, and another zero could have counted. Its energy hasn't been tested against measurement."], "values": {"unscreened_plasma_energy_of_free_electrons_eV": 2.54, "least_unscreened_plasma_energy_over_polarisations_eV": 1.96, "polarisation_of_plasmon_and_onset": "along a", "lowest_plasmon_eV": 12.57, "interband_onset_eV": null, "reflectance_percent": {"450 nm": 48, "550 nm": 52, "633 nm": 52, "650 nm": 52}, "permittivity_at_633_nm": {"ε1": -0.67, "ε2": 17}, "interband_ε2": {"0.5 eV": 58, "0.75 eV": 40, "1 eV": 36, "1.25 eV": 30, "1.5 eV": 21, "2 eV": 17, "3 eV": 8.2, "5 eV": 8.8}, "plasmonic_quality_−ε1/ε2_at_633_nm": 0.04, "colour_CIELAB": {"L*": 77, "a*": -1, "b*": 4, "C*": 4}, "sunlight_absorbed_by_an_opaque_piece_percent": 44, "daylight_through_a_10_nm_film_percent": 29, "width_of_hyperbolic_range_eV": 0.0, "absorption_of_a_small_sphere_in_water_um2_per_um3": {"400 to 700 nm": 21, "700 to 1350 nm": 6.0}, "mean_interband_ε2_from_800_to_2500_nm": 36}, "structure": {"cell": {"a": 4.579, "b": 11.069, "c": 15.672}, "sites": [["La", "4c", 0, 0.1093, 0.25], ["La", "8f", 0, 0.3797, 0.1027], ["Au", "8f", 0, 0.3254, 0.6088], ["Ga", "4c", 0, 0.8212, 0.25], ["Ga", "8f", 0, 0.0971, 0.0418]], "relaxed_in": "r²SCAN", "starting_structure": "a calculated one from the Alexandria database"}, "ground_state": {"method": "r²SCAN", "program": "dft", "energy_above_hull_meV_per_atom": 57, "magnetic_order": "none"}, "notes_on_the_results": {"notes": ["The free electrons' plasma energy is 2.54 eV (3.2 along a, 2.3 along b and 2.0 along c). The plasmon is given for light polarised along a, where the crystal conducts best. That polarisation's ε₁ first rises through zero at 1.79 eV, but with an ε₂ of 16 that is too damped to count as a plasmon. The lowest zero that is sharp, or has little loss, is the plasmon at 12.57 eV.", "Up to 8 eV, the mean ε₂ of the transitions between bands has a local peak of 9.4 at 4.3 eV. For light polarised along a, the ε₂ of the transitions between bands is already over 1 at 0.3 eV, the lowest energy that is looked at, so no onset is given. A clear window, in which it stays under 1 just above the plasmon, is looked for only where the plasmon lies under 5 eV.", "At 633 nm, by axis, ε is 1.8 + 16i along a, −3.2 + 18i along b and −0.61 + 16i along c. Depending on the polarisation, it reflects 48% along a, 56% along b and 51% along c, a contrast of 7 points by the unrounded values.", "The absorption of a small sphere of it in water has no strong, clear peak between 0.5 and 5 eV, but rises to 57 μm² per μm³ by 5 eV. The sphere's plasmon needs ε₁ near −3.5 and a small ε₂.", "From 0.37 eV to 1.27 eV, ε₁ is negative for one polarisation and positive for another, and that is the widest of several such stretches. But to count as hyperbolic it has to be larger in size than ε₂ in both, and no such range is 0.05 eV wide. Within that stretch it comes nearest at 0.76 eV, where ε is −12 + 32i along a, 8.5 + 47i along b and 10 + 46i along c."]}, "run_times": {"this_property": ["r²SCAN single point with independent-particle optics (16 atoms, 160 k-points, 40-point k-mesh for the optics, 294 bands, k·p interpolation between the k-points): 64 s on 16 vCPUs (AMD EPYC)."]}}